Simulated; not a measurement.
{"formula": "K2Te2O5", "space_group": "P2_1/c", "property": "band gap", "method": {"name": "HSE06, without phonons or spin–orbit coupling, but for the values that name the coupling", "program": "dft", "known_error": "In our tests on crystals other than halides to which it gave 4 to 6 eV, HSE06 missed 14 measured band gaps by 0.4 eV on average, nearly always too narrow, and 28 edges of absorption by as much, either way."}, "notes": ["HSE06's band edges were sought on its k-mesh, at points where the ground state's bands lie at or near their edges, and where its own levels pointed to a narrower gap. So a place that symmetry doesn't fix is usually taken from those bands, and is only rough.", "The change that spin–orbit coupling makes to the gap is from HSE06 made self-consistent with it.", "Coordinates of k are in the reciprocal axes of the conventional cell."], "values": {"band_gap_eV": 4.63, "gap_type": "indirect", "valence_top_at": "near k = (0.2, 0, −0.25)", "conduction_bottom_at": "near k = (0.31, 0, 0.4)", "least_direct_gap_eV": 4.76, "least_direct_gap_at": "near k = (0.5, 0, −0.37)", "band_gap_with_spin_orbit_eV": 4.61, "least_direct_gap_with_spin_orbit_eV": 4.74}, "structure": {"cell": {"a": 7.749, "b": 15.253, "c": 5.489, "beta": 94.09}, "sites": [["K", "4e", 0.1188, 0.1814, 0.2363], ["K", "4e", 0.3726, 0.0675, 0.7667], ["Te", "4e", 0.1204, 0.5627, 0.7515], ["Te", "4e", 0.4165, 0.6835, 0.1956], ["O", "4e", 0.0519, 0.146, 0.7264], ["O", "4e", 0.1439, 0.5614, 0.4169], ["O", "4e", 0.3173, 0.6358, 0.8382], ["O", "4e", 0.4335, 0.0904, 0.267], ["O", "4e", 0.4445, 0.2448, 1.0019]], "relaxed_in": "r²SCAN", "starting_structure": "a calculated one from the Materials Project"}, "ground_state": {"method": "r²SCAN", "program": "dft", "energy_above_hull_meV_per_atom": 0, "band_gap_eV": 3.85, "band_gap_with_spin_orbit_eV": 3.83, "magnetic_order": "none"}, "run_times": {"this_property": ["HSE06 single point with band energies (36 atoms, 8 k-points, bands at 9 k-points): 34 s on 32 vCPUs (AMD EPYC).", "HSE06 single point with band energies (36 atoms, 6 k-points, bands at 3 k-points): 39 s on 16 vCPUs (AMD EPYC).", "HSE06+SOC single point with band energies (36 atoms, 6 k-points, bands at 3 k-points): 1.9 min on 32 vCPUs (AMD EPYC).", "Together these used 90 vCPU-minutes."]}}